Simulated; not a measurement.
{"film": "amorphous ZrSiO₄", "gas": "Kr", "method": "Plane-wave PAW DFT in VASP 6.6.1, at Γ, in fixed periodic cells with one neutral molecule or atom of the gas. The learned potential PET-MAD-S 1.6, with D3, proposed the sites and paths, and chose the optimiser's steps. Any structure here was then relaxed on r²SCAN+rVV10's own forces, with a cutoff of 400 eV and VASP's standard PAW datasets for most non-metals. Those settings also gave the vibrations, and leave multiple bonds such as N₂'s about 1% too long. Energies are single points at those structures, with more accurate datasets and a cutoff of 600 eV, in r²SCAN+rVV10, rev-vdW-DF2, PBE0-D3(BJ) and r²SCAN. The last lacks long-range dispersion, and any of them may prefer another site or path than the first's. Spin is assumed to be absent. Energies have no zero-point or thermal term, unless they say so.", "cells": "The film is modelled by 6 periodic cells, with no surface, which were chosen from 8 for a low energy, a wide gap and few dangling bonds. First the learned potential PET-MAD-S 1.6 quenched them from the melt at a median of about 70 K/ps, with springs to keep hot anions from pairing. r²SCAN, in an earlier build of our DFT code, then aged each by keeping whichever of over 100 local disturbances lowered it, and r²SCAN+rVV10 relaxed it to zero stress. This case tried 5 of them, with their atoms relaxed again in VASP.", "check_against_measurements": "This case has no verdict of its own. r²SCAN+rVV10's medians, with zero-point energy, were compared with measurements by marks that were set beforehand. Plain, melt-quenched amorphous SiO₂ passes, against silica glass. For He, Ne, H₂, O₂, Ar and N₂ the barriers to diffusion are off by 0.11 eV (14%) on average, and the permeabilities, at 200 to 1,000 °C, by a factor of 5. With Kr too, the permeabilities' activation energies are off by 0.16 eV (19%). Ar's barriers are too high, and O₂'s and N₂'s too low. SiO₂ of ordinary density that was built by bond switching is too open: its permeabilities are about 30 times too high, and their activation energies just miss their mark of 25%. A looser set of four barriers to diffusion, whose real films may differ from these cells, is off by 44%, and misses its mark of 35%. He's in amorphous ZrSiO₄ is within 1%, and water's is too low by under 10% in SiO₂ and by about a quarter in porous SiCOH, but H₂'s in hydrogenated carbon is six times too high. Against membranes that probably have pores or defects, with no mark, the activation energies of He and H₂ in SiC:H are six to eight times too high, and in the most methylated SiCOH, He's is about 20% too high and CO₂'s a third of the measured one. So a deposited film may pass a gas far more easily than these cells do.", "known_errors": "These are of the barrier to permeation in r²SCAN+rVV10, with percentages of the values' mean size. A case's cells scatter by 0.42 eV (37%) on average, as a standard deviation, so a median of five is itself rough. In cells of 22 films, nearly all of light elements, eight k-points or single points in a second code (our DFT code) each moved it by under 0.01 eV (under 1%) on average. Relaxing at the final settings moved it by 0.02 eV (1%), mostly through one cell that fell by a fifth. In the learned potential, eight copies of the cell with one molecule lowered it by 0.04 eV (3%) on average, and by up to 0.12 eV, in the 20 that converged. A harder search from another seed gave the same value, to 0.03 eV, in 24 of 28 cells, a lower one in two, a higher one in one, and no path in one. ", "film_alone": {"atoms_in_a_cell": {"O": 72, "Si": 18, "Zr": 18}, "density_g_per_cm3": 3.84, "median_gap_at_Γ_eV": {"r²SCAN+rVV10": 4.34, "rev-vdW-DF2": 3.85, "PBE0-D3(BJ)": 6.26, "r²SCAN": 4.35}}, "definitions": "A cell's path is the lowest that was found on which the gas can go on without end, in any one direction, through the periodic film. A window is a narrow place between two voids, and a top is a maximum of the energy along a path. The barrier to permeation is the highest top's energy minus the free gas's, and is negative where the whole path lies below that. The barrier to diffusion is that top's energy minus the cell's lowest site's, for a gas that has come to equilibrium among the sites. The gas has to stay whole, with no new covalent bond, though it may bind to a metal's ion, and H₂O, NH₃, HF and H₂ to any cation. Nothing here includes pinholes, cracks, grain boundaries, pores wider than a cell or transport after a reaction, any of which can carry far more in a real film. The potential searched the windows, dropping any hop in which the gas reacts, and it alone shows that a path joins up. DFT converged those of its tops that could be the highest, and their rivals, and then relaxed to both sides of the highest. A ring is a loop of the film's bonds at that top. The gas is followed in straight lines from the top to the minima on both sides, and may cross the smallest ring well before or after the top, which counts only if that ring is still whole. A larger ring is also named if one was found around the gas at the top. A top's lowest vibration is taken for the one along the path, and is left out. The gas's vibrations are harmonic, with the film held. One whose force constant is negative or under 0.05 eV/Å² is listed as soft, and is raised to that wherever it's used. The film's strain energy is that of its atoms as they stand, with the gas taken away, minus the relaxed film's. Two of the film's atoms count as bonded up to 0.33 Å beyond their covalent radii's sum, but not a metal to a metal, Si or Ge, nor two cations that only share an edge. A bond is listed as broken or made only if their distance also changes by more than 0.5 Å.", "cells_with_a_value": 5, "doubts": ["Some of these results are doubtful; see the notes after them."], "median_barrier_to_permeation_eV": {"r²SCAN+rVV10": 3.21, "rev-vdW-DF2": 3.26, "PBE0-D3(BJ)": 3.17, "r²SCAN": 3.57}, "methods_with_dispersion_agree_on_that": {"on_the_sign": true, "spread_eV": 0.09, "as_a_percent_of_r²SCAN+rVV10's": 3}, "median_barrier_to_diffusion_eV": {"r²SCAN+rVV10": 3.11, "rev-vdW-DF2": 2.98, "PBE0-D3(BJ)": 3.04, "r²SCAN": 3.11}, "r²SCAN+rVV10's_medians_with_the_gas's_zero-point_energy_eV": {"permeation": 3.23, "diffusion": 3.12}, "rough_permeability": {"about": "By transition-state theory at each cell's highest top alone: (kT/h) × (q_top/q_gas) × exp(−E/kT) × L²/(3V) ÷ RT. E is the barrier to permeation with no zero-point energy, L the path's repeat and V the cell's volume. q_top is the partition function of the gas's vibrations there, less the lowest, and q_gas the free ideal gas's in a unit volume, both from the bottoms of their wells. Every method takes r²SCAN+rVV10's vibrations. For a dilute gas, the flux through a film is this times the difference in pressure, divided by the thickness. It leaves out other paths and tops, tunnelling, the film's own motion and any change in the film on heating. It's therefore uncertain by a power of ten at best, and by many where the barrier is high, the film is cold or the cells differ.", "median_log10_of_mol_per_m_s_Pa": {"25 °C": {"r²SCAN+rVV10": -69.1, "rev-vdW-DF2": -70.1, "PBE0-D3(BJ)": -68.4, "r²SCAN": -75.2}, "200 °C": {"r²SCAN+rVV10": -48.9, "rev-vdW-DF2": -49.5, "PBE0-D3(BJ)": -48.5, "r²SCAN": -52.8}, "400 °C": {"r²SCAN+rVV10": -38.7, "rev-vdW-DF2": -39.1, "PBE0-D3(BJ)": -38.4, "r²SCAN": -41.4}, "900 °C": {"r²SCAN+rVV10": -28.3, "rev-vdW-DF2": -28.6, "PBE0-D3(BJ)": -28.2, "r²SCAN": -29.9}}, "r²SCAN+rVV10's_in_each_cell": {"25 °C": [-69.1, -77.0, -87.0, -66.6, -51.0], "200 °C": [-48.9, -53.9, -60.1, -47.4, -37.4], "400 °C": [-38.7, -42.2, -46.5, -37.6, -30.5], "900 °C": [-28.3, -30.3, -32.7, -27.8, -23.6]}}, "by_cell": {"cell 1": {"search": "The potential tried 72 windows and relaxed 31 hops among 28 sites, in 19,705 force calls. The path repeats after 11.1 Å. DFT was run at 2 of its 5 tops, and at 1 of rival paths.", "highest_top": {"energy_above_the_free_gas_eV": {"r²SCAN+rVV10": 3.21, "rev-vdW-DF2": 3.26, "PBE0-D3(BJ)": 3.17, "r²SCAN": 3.57}, "r²SCAN+rVV10": {"it_is": "a converged saddle", "zero-point_energy_above_the_free_gas's_eV": 0.02, "gas's_wavenumbers_per_cm": [150, 210], "nearest_contacts_Å": "Kr···O 2.56, Kr···O 2.63, Kr···O 2.69, Kr···O 2.74, Kr···O 2.75, Kr···Zr 2.92", "gas's_Bader_charge": 0.02, "from_its_centre_to_the_untouched_film's_nearest_atom_Å": 2.14, "film's_largest_move_Å": "O 0.56", "film's_strain_energy_eV": 1.54, "film's_bonds_changed": {"made": {"Zr–O": 1}}, "film's_atoms_within_4_Å_of_that_centre": "O 1.85 0.94 -1.51; O -2.27 -0.22 1.31; O 1.01 1.36 2.09; O -0.12 -2.56 0.96; O -0.18 -0.64 -2.67; Zr -1.10 1.51 2.24; Si 1.28 0.03 -2.75; O -2.64 -1.51 -1.05; O -1.03 3.01 0.63; Zr 2.67 1.58 0.95; Si -3.36 -0.57 0.10; Zr -1.57 -2.05 2.24; O 2.06 -2.76 -0.49; Zr -1.36 -2.25 -2.40; Si 0.71 -3.49 -0.01; O -0.84 -0.19 3.58; O -0.23 -3.74 -1.35"}}, "barrier_to_diffusion_eV": {"r²SCAN+rVV10": 2.65, "rev-vdW-DF2": 2.56, "PBE0-D3(BJ)": 2.63, "r²SCAN": 2.65}, "the_step_across_that_top_in_r²SCAN+rVV10": {"gas's_move_Å": 5.2, "film's_largest_move_Å": 1.0, "smallest_ring_found_that_the_gas_passes_through": "Zr₃Si₂O₅", "top_above_the_minima_on_its_two_sides,_at_the_relaxations'_settings_eV": [2.67, 1.57]}}, "cell 2": {"search": "The potential tried 74 windows and relaxed 65 hops among 44 sites, in 39,565 force calls. The path repeats after 11.0 Å. DFT was run at 3 of its 6 tops, and at 2 of rival paths.", "highest_top": {"energy_above_the_free_gas_eV": {"r²SCAN+rVV10": 3.68, "rev-vdW-DF2": 3.79, "PBE0-D3(BJ)": 3.62, "r²SCAN": 4.04}, "r²SCAN+rVV10": {"it_is": "a converged saddle", "zero-point_energy_above_the_free_gas's_eV": 0.02, "gas's_wavenumbers_per_cm": [130, 200], "nearest_contacts_Å": "Kr···O 2.58, Kr···O 2.68, Kr···O 2.77, Kr···Zr 2.86, Kr···O 3.10, Kr···Si 3.11", "gas's_Bader_charge": 0.04, "from_its_centre_to_the_untouched_film's_nearest_atom_Å": 1.65, "film's_largest_move_Å": "O 1.85", "film's_strain_energy_eV": 2.87, "part_of_that_which_stays_once_the_film_is_relaxed_without_the_gas_eV": 1.61, "film's_bonds_changed": {"broken": {"Zr–O": 3}, "made": {"Zr–O": 2}}, "film's_atoms_within_4_Å_of_that_centre": "O 1.23 1.25 -1.90; O -2.51 -0.85 0.36; O 0.98 -1.05 2.37; Zr -0.88 -1.75 2.08; O 1.90 -1.24 -2.12; Si 0.82 2.68 -1.35; Si -2.29 -2.11 -0.62; O 1.05 2.99 0.22; O 1.45 1.52 2.39; Si 2.15 0.06 2.38; O -1.57 -1.88 -2.07; O -1.24 -2.98 0.29; O -1.79 0.07 2.77; O 3.10 -0.29 1.11; Si 1.46 0.06 -2.97; O -0.79 2.84 -1.70; Zr 0.16 3.02 2.14; O 2.01 -3.15 0.39; O 0.09 -0.24 -3.79"}}, "barrier_to_diffusion_eV": {"r²SCAN+rVV10": 3.7, "rev-vdW-DF2": 3.69, "PBE0-D3(BJ)": 3.64, "r²SCAN": 3.73}}, "cell 3": {"search": "The potential tried 73 windows and relaxed 24 hops among 49 sites, in 22,457 force calls. The path repeats after 16.3 Å. DFT was run at 5 of its 5 tops, and at 3 of rival paths.", "highest_top": {"energy_above_the_free_gas_eV": {"r²SCAN+rVV10": 4.28, "rev-vdW-DF2": 4.13, "PBE0-D3(BJ)": 4.45, "r²SCAN": 4.7}, "r²SCAN+rVV10": {"it_is": "a converged saddle", "zero-point_energy_above_the_free_gas's_eV": 0.02, "gas's_wavenumbers_per_cm": [140, 240], "nearest_contacts_Å": "Kr···O 2.57, Kr···O 2.64, Kr···Si 2.69, Kr···O 2.71, Kr···O 2.73, Kr···O 2.86", "gas's_Bader_charge": 0.01, "from_its_centre_to_the_untouched_film's_nearest_atom_Å": 1.66, "film's_largest_move_Å": "O 1.17", "film's_strain_energy_eV": 2.46, "film's_bonds_changed": {"made": {"Zr–O": 3}}, "film's_atoms_within_4_Å_of_that_centre": "O -2.47 -0.64 -0.24; O 2.20 0.17 1.46; Si 2.64 0.50 -0.02; O 1.90 1.70 -0.92; O -1.65 1.19 1.82; O -0.59 -2.50 -1.25; O 0.48 -0.27 -2.87; Si -1.95 -2.20 -0.45; Si -2.80 0.49 0.93; O 2.68 -0.67 -1.18; O 0.53 2.88 1.14; Zr 1.22 -2.13 -2.05; Si 1.14 3.10 -0.32; O -1.86 -2.92 1.01; O 0.74 -0.27 3.61; O 0.00 3.47 -1.43; Zr -0.64 2.56 2.79; O 2.20 -3.19 -0.53; Si -0.86 -0.29 -3.84; Zr 2.31 -1.30 2.96; O -3.59 1.69 0.21"}}, "barrier_to_diffusion_eV": {"r²SCAN+rVV10": 3.45, "rev-vdW-DF2": 3.15, "PBE0-D3(BJ)": 3.67, "r²SCAN": 3.5}, "the_step_across_that_top_in_r²SCAN+rVV10": {"gas's_move_Å": 6.1, "film's_largest_move_Å": 0.7, "smallest_ring_found_that_the_gas_passes_through": "Zr₂Si₄O₆", "top_above_the_minima_on_its_two_sides,_at_the_relaxations'_settings_eV": [2.75, 3.03]}}, "cell 4": {"search": "The potential tried 72 windows and relaxed 14 hops among 38 sites, in 14,503 force calls. The path repeats after 11.2 Å. DFT was run at 1 of its 5 tops, and at 0 of rival paths.", "highest_top": {"energy_above_the_free_gas_eV": {"r²SCAN+rVV10": 3.05, "rev-vdW-DF2": 3.02, "PBE0-D3(BJ)": 3.13, "r²SCAN": 3.44}, "r²SCAN+rVV10": {"it_is": "a converged saddle", "zero-point_energy_above_the_free_gas's_eV": 0.02, "gas's_wavenumbers_per_cm": [170, 230], "nearest_contacts_Å": "Kr···O 2.67, Kr···O 2.69, Kr···O 2.72, Kr···Si 2.74, Kr···O 2.79, Kr···Si 2.80", "gas's_Bader_charge": 0.02, "from_its_centre_to_the_untouched_film's_nearest_atom_Å": 1.67, "film's_largest_move_Å": "O 1.03", "film's_strain_energy_eV": 1.22, "film's_bonds_changed": "none", "film's_atoms_within_4_Å_of_that_centre": "O -0.39 -0.62 -2.57; O 0.23 0.23 2.67; O 2.22 -0.77 -1.37; Si 1.68 -0.36 2.14; O -2.32 0.56 1.43; Si -1.13 0.82 -2.43; O -2.32 1.03 -1.27; O 2.44 0.79 1.31; O 1.67 -1.84 1.45; O -0.02 1.97 -2.10; Si -1.35 -0.12 2.55; Si 1.07 -1.37 -2.39; O -1.41 -1.70 2.19; Si -2.74 1.60 0.30; O -1.66 -2.86 -0.82; O 0.92 -2.95 -2.11; O -2.20 3.05 0.69; Si 3.63 -1.44 -0.85"}}, "barrier_to_diffusion_eV": {"r²SCAN+rVV10": 3.11, "rev-vdW-DF2": 2.98, "PBE0-D3(BJ)": 3.04, "r²SCAN": 3.11}, "the_step_across_that_top_in_r²SCAN+rVV10": {"gas's_move_Å": 5.6, "film's_largest_move_Å": 1.1, "smallest_ring_found_that_the_gas_passes_through": "ZrSi₆O₇", "top_above_the_minima_on_its_two_sides,_at_the_relaxations'_settings_eV": [0.8, 3.07]}}, "cell 5": {"search": "The potential tried 71 windows and relaxed 13 hops among 23 sites, in 8,453 force calls. The path repeats after 11.8 Å. DFT was run at 1 of its 6 tops, and at 0 of rival paths.", "highest_top": {"energy_above_the_free_gas_eV": {"r²SCAN+rVV10": 2.15, "rev-vdW-DF2": 2.29, "PBE0-D3(BJ)": 2.18, "r²SCAN": 2.53}, "r²SCAN+rVV10": {"it_is": "a converged saddle", "zero-point_energy_above_the_free_gas's_eV": 0.02, "gas's_wavenumbers_per_cm": [100, 200], "nearest_contacts_Å": "Kr···O 2.63, Kr···O 2.72, Kr···O 2.76, Kr···O 2.92, Kr···O 3.03, Kr···Si 3.03", "gas's_Bader_charge": 0.02, "from_its_centre_to_the_untouched_film's_nearest_atom_Å": 1.84, "film's_largest_move_Å": "O 1.35", "film's_strain_energy_eV": 1.26, "film's_bonds_changed": {"broken": {"Zr–O": 1}, "made": {"Zr–O": 3}}, "film's_atoms_within_4_Å_of_that_centre": "O -0.84 -1.26 2.15; O 0.35 0.42 -2.66; O -0.01 2.60 -0.91; O 0.49 -2.87 0.21; O 1.39 1.96 1.85; Si 0.06 -2.52 1.69; Si 0.08 2.02 -2.40; O 2.68 -0.77 -1.88; Si 1.60 -0.51 -3.06; Zr 0.66 3.51 0.77; Zr -2.75 -0.73 2.33"}}, "barrier_to_diffusion_eV": {"r²SCAN+rVV10": 1.64, "rev-vdW-DF2": 1.69, "PBE0-D3(BJ)": 1.64, "r²SCAN": 1.66}, "the_step_across_that_top_in_r²SCAN+rVV10": {"gas's_move_Å": 4.6, "film's_largest_move_Å": 0.3, "smallest_ring_found_that_the_gas_passes_through": "Zr₅Si₄O₉", "top_above_the_minima_on_its_two_sides,_at_the_relaxations'_settings_eV": [1.52, 1.31]}}}, "notes_on_the_results": {"doubts": ["The relaxations from the two sides of cell 2's highest top ended in about the same place, so DFT hasn't shown what it joins."]}, "run_times": ["r²SCAN+rVV10 relaxation and vibrations of the free gas, in VASP (1 atoms): 47 s on 16 vCPUs (AMD EPYC).", "single points in r²SCAN+rVV10, then rev-vdW-DF2, then r²SCAN, then PBE0-D3(BJ), in VASP, 16 runs (1 to 109 atoms): 177 to 3,553 s each on 16 vCPUs (AMD EPYC, Intel Xeon).", "r²SCAN+rVV10 relaxation of the film alone, in VASP, 13 runs (108 atoms): 250 to 1,186 s each on 16 vCPUs (AMD EPYC, Intel Xeon).", "the search for sites and paths with the learned potential PET-MAD-S 1.6, 5 runs (109 atoms): 1,398 to 5,417 s each on 16 vCPUs (AMD EPYC).", "r²SCAN+rVV10 relaxation of the gas at a site, in VASP, 12 runs (109 atoms): 212 to 506 s each on 16 vCPUs (AMD EPYC, Intel Xeon).", "r²SCAN+rVV10 search for the saddle at a top, in VASP, 18 runs (109 atoms): 374 to 2,682 s each on 16 vCPUs (AMD EPYC, Intel Xeon).", "r²SCAN+rVV10 relaxations from both sides of the highest top, in VASP, 5 runs (109 atoms): 1,246 to 3,376 s each on 16 vCPUs (AMD EPYC, Intel Xeon).", "single points in r²SCAN+rVV10, in VASP, 10 runs (108 atoms): 339 to 541 s each on 16 vCPUs (AMD EPYC, Intel Xeon).", "r²SCAN+rVV10 vibrations of the gas in the held film, in VASP, 10 runs (109 atoms): 484 to 1,011 s each on 16 vCPUs (AMD EPYC)."]}